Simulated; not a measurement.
{"formula": "CsCaP3O9", "space_group": "Pnma", "property": "band gap under pressure", "method": {"name": "r²SCAN, from cells of slightly less and more volume with the shape and atoms relaxed, at 0 K", "program": "dft", "known_error": "In our tests of r²SCAN on nine mostly stiff crystals without moments, the gap's dE/d ln V was on average 1.0 eV from the measured one and its dE/dP 7 meV per GPa, though a soft crystal's error per GPa can be many times that."}, "notes": ["The remaining notes are on the crystal's structure and ground state.", "The gap in r²SCAN is typically 20 to 30% too narrow, by our tests."], "structure": {"cell": {"a": 9.978, "b": 7.581, "c": 12.726}, "sites": [["Cs", "4c", 0.1075, 0.25, 0.0861], ["Ca", "4c", 0.4874, 0.25, 0.7231], ["P", "4c", 0.2133, 0.25, 0.5423], ["P", "8d", 0.2498, 0.0526, 0.3517], ["O", "4c", 0.1122, 0.25, 0.6267], ["O", "4c", 0.2886, 0.25, 0.3146], ["O", "4c", 0.3593, 0.25, 0.5675], ["O", "8d", 0.1218, 0.0443, 0.8659], ["O", "8d", 0.1463, 0.5184, 0.2795], ["O", "8d", 0.1817, 0.0861, 0.4646]], "relaxed_in": "r²SCAN", "starting_structure": "a measured one from the Crystallography Open Database"}, "values": {"gap_slope_with_pressure_meV_per_GPa": 78.7, "gap_slope_with_log_volume_eV": -2.54, "least_direct_gap_slope_with_log_volume_eV": -2.88, "hydrostatic_bulk_modulus_GPa": 32.3}, "ground_state": {"method": "r²SCAN", "program": "dft", "energy_above_hull_meV_per_atom": 0, "band_gap_eV": 6.11, "magnetic_order": "none"}, "notes_on_the_results": {"notes": ["With 2% less and more volume (steps of 0.02 in ln V), and the shape and atoms relaxed, the pressure changes by +0.64 and −0.65 GPa, which is a bulk modulus of 32.3 GPa. Each 1% of volume changes a by 0.79%, b by 0.09% and c by 0.12%.", "The r²SCAN gap changes by +47 meV when squeezed and by −54 meV when stretched, so dE/d ln V is −2.54 eV and dE/dP is 78.7 meV per GPa.", "The least direct gap changes by +56 meV when squeezed and by −60 meV when stretched, so its dE/d ln V is −2.88 eV and its dE/dP is 89.3 meV per GPa."]}, "run_times": {"this_property": ["r²SCAN relaxation in a fixed cell, 8 runs (56 atoms, 54 k-points): from 24 s (4 steps) to 3.1 min (7 steps) on 16 vCPUs, summing to 14 min.", "r²SCAN single point with band energies, 3 runs (56 atoms, 12 k-points, bands at 21 k-points): 12 to 32 s each on 16 vCPUs, summing to 57 s.", "Together these used 4.0 vCPU-hours."]}}